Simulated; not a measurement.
{"formula": "PtOF2", "space_group": "Pca2_1", "property": "point defect", "of": {"defect": "Cl on F's site", "site": ["F", "4a", 0.1644, 0.7339, 0.1675]}, "method": {"name": "r²SCAN+rVV10 supercell at one k-point, searched from several starting structures in PBEsol, relaxed in VASP, given its energies by single points in our DFT code, corrected for its size, and set against HSE06's band edges", "program": "VASP 6.6.1 for the supercells' structures, with our DFT code for their energies, our DFT code for the band edges and the permittivity, and pydefect 0.10.1 for the correction", "known_error": "This sort of defect wasn't checked systematically, but donors' levels deeper than 0.1 eV were 0.4 eV from measured ones on average, and anion vacancies' 0.6 eV; formation energies were 0.5 eV off for Schottky and Frenkel pairs, nearly all in halides, and a like calculation of neutral oxygen vacancies was 0.8 eV off. All those tests but the oxygen vacancies' had VASP's energies for the supercells, and not our DFT code's. The cells weren't relaxed again in our DFT code, which would usually change the energies only slightly."}, "notes": ["Charges from +2 to −2 were calculated, in a supercell of 64 atoms whose images lie 9.8 Å apart. There, at one mean-value k-point, away from Γ, VASP relaxed 16 defect structures with PBEsol, and then, with r²SCAN+rVV10, the best at each charge that the defect held. A relaxation stops, often at its first step in the second functional, once it is predicted to gain under 4 meV more in the first or 8 meV in the second, and that gain is counted. One that runs out of steps may have up to 50 meV left. The size correction (after Kumagai and Oba) uses a static permittivity of 4.4 to 8.6 by axis. Of two sites it is on the one that is lowest at a charge of 0, by 0.32 eV in PBEsol. Its other charges were started only there, and on another site its levels may differ.", "An electron that might trap itself beside it wasn't sought. Only the nearest neighbours are listed, so longer bonds may be left out. In such a compound of Pt, HSE06's gap may be too wide as well as too narrow, and the levels' depths err with it. The edges' error also passes into the formation energies of charged states, and of those with a shallow or localised carrier.", "The remaining notes are on the crystal's structure and ground state.", "With spin–orbit coupling a gap in r²SCAN+rVV10 is usually too narrow, so it needn't be nearer the real one than the gap without."], "caution": "Some of these results are doubtful; see the notes after them.", "values": {"host_band_gap_eV": 2.42, "stable_charges": [0], "transition_levels": [], "formation_energy_with_fermi_level_at_valence_band_top_eV": {"0": 0.92}, "formation_energy_with_fermi_level_in_mid_gap_eV": 0.92, "growth_for_these_energies": {"chemical_potentials_from_elements_at_0_K_eV": {"Cl": -1.2, "F": -1.79}, "in_equilibrium_with": ["the phases into which the crystal would decompose, in its place", "Cl₂ gas at 1000 K and 1 bar", "solid PtF₄ from the Materials Project", "solid PtO₂ from the Materials Project", "solid Pt₃O₄ from the Materials Project"]}}, "structure": {"cell": {"a": 4.895, "b": 7.478, "c": 4.938}, "sites": [["Pt", "4a", 0.007, 0.1625, 0], ["O", "4a", 0.1461, 0.0721, 0.3508], ["F", "4a", 0.1541, 0.3816, 0.1218], ["F", "4a", 0.1644, 0.7339, 0.1675]], "relaxed_in": "r²SCAN+rVV10", "starting_structure": "a calculated one from the Open Quantum Materials Database"}, "ground_state": {"method": "r²SCAN+rVV10", "program": "our DFT code", "energy_above_hull_meV_per_atom": 40, "magnetic_order": "none"}, "notes_on_the_results": {"notes": ["Aligned by the mean electrostatic potential, HSE06's valence-band top lies 1.04 eV below r²SCAN+rVV10's, and its conduction-band bottom 0.42 eV above r²SCAN+rVV10's, whose gap is 0.95 eV with the supercell's settings. These values leave out spin–orbit coupling, which narrows the ground state's gap by 0.18 eV. Unless it is said below, a deep level stays put while those edges move, so its depth changes by that edge's shift.", "The formation energies and levels are from single points in our DFT code with r²SCAN+rVV10, at the same k-point, on the structures that VASP relaxed: the perfect cell's and the defect's at a charge of 0. The elements' energies are our DFT code's too, as the chemical potentials are. The structures, the spins and the orbitals that decide which states count are VASP's. So are r²SCAN's own gap and band edges above.", "The defect is neutral at every Fermi level, with no level in the gap.", "At a charge of 0, it has 2 Pt at 2.22 to 2.25 Å and 4 F at 2.38 to 2.70 Å, where F had 2 Pt at 2.01 Å and 3 F at 2.56 to 2.65 Å, and lies 0.3 Å off the site.", "By these energies the crystal can't form from F₂ and O₂ at 1000 K and 1 bar (−1.09 eV for F and −1.10 eV for O), so, of the growths that its competing phases allow, the one that needs the least of those gases is taken, whether or not it is the best. These energies put the crystal 40 meV per atom above its competing phases of other formulas, so it is taken as level with them, which narrows the chemical potentials' range or fixes them.", "The remaining notes are on the crystal's structure and ground state.", "In our tests on compounds of Rh, Ir, Pd, Pt or Au with oxygen or a halogen, so narrow a gap in r²SCAN+rVV10 was typically 45 to 65% narrower than HSE06's, which may itself be too wide."]}, "run_times": {"this_property": ["Our DFT code, r²SCAN single point, 2 runs (16 atoms): 10 s (75 k-points) and 19 s (216 k-points) on 4 vCPUs (AMD EPYC).", "Our DFT code, r²SCAN single point with band energies (16 atoms, 75 k-points, bands at 95 k-points): 14 s on 16 vCPUs (AMD EPYC).", "Our DFT code, r²SCAN single point with band energies (16 atoms, 75 k-points, bands at 28 k-points): 15 s on 4 vCPUs (AMD EPYC).", "Our DFT code, HSE06 single point with band energies (16 atoms, 96 k-points, bands at 1 k-point): 93 s on 16 vCPUs (AMD EPYC).", "Our DFT code, r²SCAN single point with band energies (16 atoms, 96 k-points, bands at 4 k-points): 16 s on 4 vCPUs (AMD EPYC).", "Our DFT code, r²SCAN DFPT Γ-point phonons, permittivity and Born charges with their ground state (16 atoms, 150 k-points, further k-points of its own for the field's response): 90 s on 16 vCPUs (AMD EPYC).", "pydefect, finite-size charge corrections, 14 runs: 2 s each on 4 vCPUs, summing to 28 s.", "Our DFT code, r²SCAN+rVV10 single point, 2 runs (64 atoms, 1 k-point): 13 to 35 s each on 4 vCPUs (Intel Xeon).", "Our DFT code, r²SCAN+rVV10 single point with band energies (16 atoms, 96 k-points, bands at 4 k-points): 34 s on 4 vCPUs (Intel Xeon).", "Its runs, timed or not, include those on the perfect crystal, and any on an element, but not those behind its hull of competing phases."]}}